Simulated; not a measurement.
{"formula": "HfMo2O8", "space_group": "P-31c", "property": "point defect", "of": {"defect": "Mo on Hf's site", "site": ["Hf", "2b", 0, 0, 0]}, "method": {"name": "DD-RSH-CAM supercell at one k-point, with the atoms held where r²SCAN+rVV10 left them after a search in PBEsol, and corrected for its size", "program": "VASP 6.6.1, with our DFT code for the band gap and the permittivities, and pydefect 0.10.1 for the correction", "known_error": "This sort of defect wasn't checked systematically, but donors' levels deeper than 0.1 eV were 0.4 eV from measured ones on average, and anion vacancies' 0.2 eV."}, "notes": ["Charges from +2 to −2 were calculated, in a supercell of 66 atoms whose images lie 10.1 Å apart. There, at one mean-value k-point, away from Γ, VASP relaxed 20 defect structures with PBEsol, and then, with r²SCAN+rVV10, the best at each charge that the defect held. A relaxation stops, often at its first step in the second functional, once it is predicted to gain under 4 meV more in the first or 8 meV in the second, and that gain is counted. One that runs out of steps may have up to 50 meV left. The size correction (after Kumagai and Oba) uses a static permittivity of 7.2 to 13.3 by axis. Of two sites it is on the one that is lowest at a charge of +2, by 0.03 eV in PBEsol. Its other charges were started only there, and on another site its levels may differ.", "Where Mo has a partly filled d or f shell, its levels are less sure, since its structures and spins come from semilocal functionals, and a hybrid too can misplace such a shell.", "Each charge's spin was chosen at a k-point that splits degenerate levels, and in PBEsol unless another came close there, so a higher one may be the true one. Only the nearest neighbours are listed, so longer bonds may be left out.", "The remaining notes are on the crystal's structure and ground state.", "A real form can lie above another if it is made at high pressure or temperature. DFT can also misrank two forms, as r²SCAN puts rutile above anatase, and hcp Co above bcc.", "In a wide-gap oxide of Ti, V, Nb, Ta, Mo or W, the gap in r²SCAN+rVV10 is typically 0 to 15% below the measured edge of absorption, by our tests."], "caution": "Some of these results are doubtful; see the notes after them.", "values": {"host_band_gap_eV": 6.24, "stable_charges": [2, 1, 0, -1], "transition_levels": [{"charges": "+2/+1", "above_valence_band_eV": 2.63, "below_conduction_band_eV": 3.61}, {"charges": "+1/0", "above_valence_band_eV": 3.37, "below_conduction_band_eV": 2.87}, {"charges": "0/-1", "above_valence_band_eV": 4.45, "below_conduction_band_eV": 1.79}]}, "structure": {"cell": {"a": 10.069, "c": 11.401}, "sites": [["Hf", "2b", 0, 0, 0], ["Hf", "4f", "1/3", "2/3", 0.0296], ["Mo", "12i", 0.0166, 0.3429, 0.6529], ["O", "12i", 0.0052, 0.1693, 0.1047], ["O", "12i", 0.0514, 0.3643, 0.8001], ["O", "12i", 0.1634, 0.4966, 0.1307], ["O", "12i", 0.1618, 0.5008, 0.5721]], "relaxed_in": "r²SCAN+rVV10", "starting_structure": "a calculated one from the Materials Project"}, "ground_state": {"method": "r²SCAN+rVV10", "program": "our DFT code", "energy_above_hull_meV_per_atom": 22, "magnetic_order": "none"}, "notes_on_the_results": {"notes": ["VASP then ran DD-RSH-CAM on four of the defect's structures and on the perfect cell, with the atoms held. Those are the states that were stable in r²SCAN or might become so, with any other spin that lay lowest in PBEsol but that neither of the two could hold, and the hybrid hasn't tested any other charge. The valence-band top is the perfect cell's highest level, moved by r²SCAN's step from its k-point to the true top, and the gap of 6.2 eV is DD-RSH-CAM's by our DFT code. These values leave out spin–orbit coupling, which narrows the ground state's gap by 0.07 eV. DD-RSH-CAM's share of exact exchange falls from 100% at short range to 26% at long range, which is the inverse of the crystal's electronic permittivity, and is half way between at 0.4 Å. Where a band edge is made of d levels whose shell isn't full, DD-RSH-CAM's gap can be far too wide: by 1 to 3 eV in the monoxides from MnO to NiO (Liu et al., 2020, J. Phys.: Condens. Matter 32, 015502). In our tests it is 0.7 eV too wide in TiO₂, whose shell is empty, and in LiCoO₂, whose cobalt has no moment, it is 6.5 eV where HSE06 gives 4.2.", "As the Fermi level rises through the gap, the defect's charge goes from +2 to +1, then 0, then −1. (+2/+1) lies 2.63 eV above the valence-band top and 3.61 eV below the conduction-band bottom. (+1/0) lies 3.37 eV above the valence-band top and 2.87 eV below the conduction-band bottom. (0/−1) lies 4.45 eV above the valence-band top and 1.79 eV below the conduction-band bottom.", "Counting from the valence-band top, the study from r²SCAN+rVV10's energies, in HSE06's gap of 4.7 eV, has (+2/+1) at 2.30 eV; (+1/0) at 2.84 eV; (0/−1) at 3.57 eV. That puts (+2/+1) 2.36 eV, (+1/0) 1.82 eV and (0/−1) 1.10 eV below HSE06's conduction-band bottom.", "At a charge of +2, it has 6 O at 1.90 Å, where Hf had 6 O at 2.06 Å. At a charge of +1, with one unpaired electron and 81% of the atoms' spin on one Mo, it has 6 O at 1.91 to 1.95 Å, where Hf had 6 O at 2.06 Å. At a charge of 0, with two unpaired electrons and 81% of the atoms' spin on one Mo, it has 6 O at 1.98 Å, where Hf had 6 O at 2.06 Å. At a charge of −1, with three unpaired electrons and 74% of the atoms' spin on one Mo, it has 6 O at 2.02 Å, where Hf had 6 O at 2.06 Å.", "At a charge of +2, DD-RSH-CAM leaves a force of 1.5 eV/Å, net of any in the perfect cell, on an atom, so that state might gain up to some tenths of an eV by relaxing.", "The remaining notes are on the crystal's structure and ground state.", "The crystal lies 22 meV per atom above another structure of this formula, one from the Materials Project in space group C2/c."]}, "run_times": {"this_property": ["Our DFT code, r²SCAN DFPT permittivity and Born charges with their ground state (66 atoms, 12 k-points, further k-points of its own for the field's response): 2.4 min on 16 vCPUs (AMD EPYC).", "Our DFT code, RPA@r²SCAN dielectric matrix at one q-point with its ground state (66 atoms, 1 k-point, 4,176 empty bands, 100 eV screening cutoff): 7.0 min on 16 vCPUs (AMD EPYC).", "Our DFT code, DD-RSH-CAM single point (66 atoms, 2×2×2 k-mesh): 5.3 min on 32 vCPUs (AMD EPYC).", "Our DFT code, DD-RSH-CAM's screened stand-in single point with band energies (66 atoms, 2×2×2 k-mesh, bands at 1 k-point): 6.4 min on 32 vCPUs (AMD EPYC).", "Our DFT code, r²SCAN single point (66 atoms, 12 k-points): 25 s on 4 vCPUs (AMD EPYC).", "Our DFT code, r²SCAN single point (66 atoms, 4×4×4 k-mesh): 26 s on 16 vCPUs (AMD EPYC).", "Our DFT code, r²SCAN single point with band energies, 3 runs (66 atoms): from 20 s (12 k-points, bands at 10 k-points) to 33 s (12 k-points, bands at 13 k-points) on 16 vCPUs (AMD EPYC), summing to 75 s.", "Our DFT code, HSE06 single point with band energies (66 atoms, 2×2×2 k-mesh, bands at 1 k-point): 5.0 min on 32 vCPUs (AMD EPYC).", "Our DFT code, r²SCAN DFPT Γ-point phonons, permittivity and Born charges with their ground state (66 atoms, 12 k-points, further k-points of its own for the field's response): 7.9 min on 16 vCPUs (AMD EPYC).", "pydefect, finite-size charge corrections, 23 runs: 2 to 3 s each on 4 vCPUs (AMD EPYC), summing to 61 s.", "Its runs, timed or not, include those on the perfect crystal, and the semilocal search for the defect's structures."]}}